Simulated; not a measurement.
{"material": "amorphous SiO₂/largely crystalline HfO₂ with an oxide layer of 75% Lu and 25% Nb", "family": "dipole layers between amorphous silica and largely crystalline hafnia", "design": {"dopant": "Lu", "codopant": "Nb", "share": 25}, "added_cations_1e14_per_cm2": {"Lu": 5.44, "Nb": 1.81}, "method": "Learned potentials made this structure. NEP89 quenched the two films, and PET-MAD relaxed them, and then, with every mass set to 25 u, melted the middle of the stack at 5000 K, held it at 3200 K for 4.5 ps, cooled it to 1400 K in 9 ps and then to 100 K, and relaxed it. r²SCAN at 500 eV (PAW, Γ point, dipole correction) then relaxed it for up to 12 steps, towards 0.12 eV/Å. Atoms tagged 0 stayed where the potentials put them, and those tagged 2 moved as one body. The undoped stacks' and crystalline oxides' values were calculated beforehand in the DFT code, with the same PAW files. A threshold shift is the vacuum step of a blank, which is the same stack with a layer of HfO₂, less this stack's.", "check_against_measurements": "This method missed its check: for six elements, differences between mean shifts were 0.32 V off, where 0.25 was allowed and predicting no change gives 0.44. That supports a large change's direction, and not its size. The other quantities are unchecked. No measured shift was compared for Lu. No measured shift was compared for Nb.", "limits": "There is no silicon channel, gate metal or fixed charge, and the layer was put at the interface by hand. The potentials have no explicit long-range electrostatics. PET-MAD's energies favour large dipoles more than r²SCAN's do, so it probably exaggerates differences between layers. The slab's free faces can set its gap. The melt's height is fixed by an assumed volume for each oxide, which the added thickness mostly repeats.", "note": "This is one small glass. Its step scatters from glass to glass by 0.6 to 1.2 V, depending on the layer, so only the mean of many is a prediction. A state's shares are as the DFT code divides it among the atoms, and another division would give other shares.", "zero_of_the_shifts": "The blank only adds HfO₂ to HfO₂, which should shift nothing, yet its vacuum step lies 0.26 ± 0.05 V from that of the stack with no layer, for an unknown cause. So the zero of these shifts is unsure by about that much, and those from the blank were mostly more negative than the measured ones. This layer's mean shift is negative from the blank and positive from the stack with no layer, so the calculation doesn't show which way it moves a threshold.", "threshold_shift_of_all_cells_V": {"mean": -0.088, "standard_error": 0.078, "cells": 126, "mean_from_the_stack_with_no_layer": 0.186}, "r2SCAN": {"vacuum_step_hafnia_less_silica_eV": -1.758, "slab_gap_eV": 3.726, "highest_filled_state_shares": {"O": 0.91, "Si": 0.03, "Hf": 0.0, "Lu": 0.06, "Nb": 0.0}, "lowest_empty_state_shares": {"O": 0.33, "Si": 0.0, "Hf": 0.04, "Lu": 0.02, "Nb": 0.61}, "threshold_shift_V": 0.199, "largest_force_left_eV_per_angstrom": 0.139, "dopants": {"Lu": {"effective_coordination_number": 5.39, "oxygen_bond_angstrom": 2.229, "share_of_its_oxygens_on_Si": 0.5, "share_of_its_oxygens_on_Hf": 0.42}, "Nb": {"effective_coordination_number": 4.61, "oxygen_bond_angstrom": 1.943, "share_of_its_oxygens_on_Si": 0.11, "share_of_its_oxygens_on_Hf": 0.56}}, "Si_O_Si_bridges": 41, "oxygens_on_one_Si": 14, "O_O_bonds": 0}, "structure_from_the_learned_potentials": {"cell_angstrom": [10.5, 10.5, 29.0], "elements": "O O Si O O O O Si Si O O Si O O O Si O O Si Si Si O O Si O O O Si O O Si Si O O O O O Si Si O O O Si Si O O Si O O Si O O O O O O O O O Si O Si Si O O O O Si Si O O Si O Hf O Hf O Hf Hf O O Hf Hf O O O O Hf O O O O O O O Hf O Hf O Hf O Hf O O Hf O O Hf O O O Hf O Hf O O O O O Hf O O O Hf O O O O Hf Hf O Hf Hf Hf O O O Hf O O O O O Hf O Lu O O O Nb Lu O O O O O O Lu O O Nb Lu Lu O O Lu", "tags": "0111010001010011100100100000110011000100101011101110101000011010111101111122111211212222112221121111121221112222222211111211121212211212222112221111111111111111111111", "positions_angstrom": [[2.293, 9.936, 7.145], [7.735, 1.19, 10.128], [5.523, 5.283, 12.227], [2.596, 5.475, 10.812], [10.026, 10.475, 7.35], [9.51, 5.136, 11.41], [7.614, 9.796, 6.041], [3.198, 8.731, 6.55], [0.568, 2.601, 8.618], [3.147, 0.074, 11.393], [9.346, 1.275, 5.253], [4.715, 10.342, 11.858], [1.461, 1.271, 8.625], [9.196, 4.045, 5.384], [9.931, 4.521, 16.427], [6.888, 5.544, 9.529], [7.573, 4.036, 9.536], [6.15, 9.936, 8.197], [1.002, 10.329, 8.044], [4.92, 5.383, 16.753], [3.392, 6.002, 7.426], [3.493, 7.612, 7.703], [3.682, 5.042, 15.744], [0.441, 7.893, 5.75], [5.853, 1.203, 6.235], [0.282, 7.858, 7.392], [1.754, 5.787, 7.493], [6.083, 5.442, 6.692], [7.094, 5.451, 12.764], [5.564, 10.348, 10.511], [0.398, 6.431, 8.202], [9.341, 2.633, 6.174], [9.203, 4.724, 13.964], [3.567, 3.083, 10.542], [2.081, 8.043, 5.478], [0.166, 2.857, 7.076], [4.703, 9.292, 6.068], [2.928, 4.28, 9.719], [6.062, 10.117, 6.58], [10.09, 9.16, 5.169], [2.119, 3.735, 14.118], [6.029, 2.026, 8.696], [2.776, 6.616, 11.969], [9.2, 10.286, 5.945], [1.206, 9.536, 9.536], [1.469, 3.821, 9.162], [1.909, 9.48, 11.032], [9.614, 5.577, 7.606], [8.143, 3.076, 11.922], [3.165, 3.519, 15.338], [9.795, 2.594, 9.648], [6.267, 6.156, 8.135], [5.133, 9.089, 12.783], [4.55, 5.86, 6.225], [0.92, 9.705, 12.272], [10.116, 6.56, 5.238], [7.469, 5.895, 5.919], [5.995, 3.833, 6.696], [8.076, 2.392, 7.153], [6.39, 0.588, 9.376], [4.272, 6.278, 12.625], [9.087, 5.544, 6.03], [8.304, 2.733, 10.259], [3.85, 4.76, 8.396], [8.002, 6.646, 9.942], [2.705, 8.044, 11.199], [5.682, 5.463, 10.616], [9.398, 6.631, 10.768], [6.465, 2.39, 7.178], [6.97, 0.074, 14.336], [0.185, 6.702, 9.757], [8.492, 4.59, 12.53], [6.334, 4.567, 20.155], [6.431, 2.933, 18.104], [4.679, 0.469, 21.822], [8.171, 1.731, 23.401], [9.398, 7.682, 11.952], [1.187, 5.95, 19.713], [9.94, 3.557, 18.133], [6.417, 2.882, 23.83], [0.822, 9.114, 18.646], [6.536, 8.486, 18.224], [9.917, 4.317, 22.298], [6.738, 9.493, 16.431], [4.678, 5.719, 21.816], [9.924, 0.44, 23.775], [1.168, 0.474, 21.817], [4.673, 6.978, 23.398], [4.511, 1.996, 18.282], [2.996, 4.552, 20.194], [9.927, 8.132, 23.828], [8.174, 8.447, 22.014], [4.676, 8.446, 22.009], [9.981, 6.887, 19.168], [6.433, 7.052, 19.73], [4.672, 1.731, 23.401], [8.5, 1.724, 17.948], [4.737, 5.849, 19.712], [2.92, 7.023, 19.407], [2.712, 3.09, 18.696], [4.75, 9.554, 18.203], [1.169, 1.732, 23.4], [8.005, 4.314, 18.276], [1.168, 3.198, 22.008], [1.17, 6.982, 23.394], [1.294, 4.621, 18.275], [6.492, 1.744, 19.696], [8.137, 5.846, 19.573], [6.428, 0.441, 23.772], [4.671, 3.193, 22.006], [2.92, 5.689, 23.76], [9.924, 9.569, 22.301], [8.167, 5.724, 21.817], [2.92, 4.312, 22.296], [8.168, 3.197, 22.01], [1.162, 5.722, 21.814], [2.905, 1.711, 20.134], [8.344, 9.458, 18.355], [4.222, 9.434, 15.438], [10.018, 8.146, 17.32], [4.982, 6.841, 17.491], [2.921, 8.129, 23.826], [8.038, 7.003, 17.568], [4.59, 0.506, 19.721], [9.872, 4.509, 20.088], [6.422, 5.689, 23.774], [1.472, 7.567, 16.862], [6.421, 8.131, 23.831], [2.706, 8.626, 18.04], [6.427, 9.564, 22.304], [8.179, 0.474, 21.819], [1.298, 0.37, 19.635], [8.116, 0.44, 19.681], [6.42, 4.316, 22.3], [0.774, 2.139, 18.738], [9.919, 2.883, 23.828], [2.921, 0.44, 23.768], [8.173, 6.979, 23.402], [2.92, 2.881, 23.826], [6.271, 4.682, 16.207], [9.925, 10.403, 20.284], [1.173, 8.449, 22.004], [9.918, 5.69, 23.77], [2.924, 9.565, 22.301], [5.186, 3.825, 12.843], [8.046, 5.878, 15.665], [9.868, 7.14, 15.317], [4.61, 4.453, 18.125], [4.247, 2.402, 14.831], [5.831, 8.997, 14.615], [4.11, 0.834, 16.491], [6.565, 7.333, 14.855], [8.455, 1.896, 15.068], [6.443, 9.739, 20.11], [5.043, 1.192, 12.694], [9.602, 9.813, 16.039], [2.533, 0.175, 17.78], [6.391, 2.187, 14.123], [2.976, 9.66, 20.178], [2.584, 2.772, 16.641], [8.127, 0.496, 16.157], [3.474, 2.603, 12.502], [0.61, 5.292, 14.828], [1.588, 6.652, 13.157], [6.27, 1.73, 16.46], [0.084, 8.266, 13.468]]}, "structure_after_r2SCAN": {"cell_angstrom": [10.5, 10.5, 29.0], "elements": "O O Si O O O O Si Si O O Si O O O Si O O Si Si Si O O Si O O O Si O O Si Si O O O O O Si Si O O O Si Si O O Si O O Si O O O O O O O O O Si O Si Si O O O O Si Si O O Si O Hf O Hf O Hf Hf O O Hf Hf O O O O Hf O O O O O O O Hf O Hf O Hf O Hf O O Hf O O Hf O O O Hf O Hf O O O O O Hf O O O Hf O O O O Hf Hf O Hf Hf Hf O O O Hf O O O O O Hf O Lu O O O Nb Lu O O O O O O Lu O O Nb Lu Lu O O Lu", "tags": "0111010001010011100100100000110011000100101011101110101000011010111101111122111211212222112221121111121221112222222211111211121212211212222112221111111111111111111111", "positions_angstrom": [[2.293, 9.936, 7.145], [7.812, 1.133, 9.992], [5.571, 5.192, 12.199], [2.709, 5.239, 10.916], [10.026, 10.475, 7.35], [9.5, 5.058, 11.268], [7.614, 9.796, 6.041], [3.198, 8.731, 6.55], [0.568, 2.601, 8.618], [3.193, -0.088, 11.167], [9.346, 1.275, 5.253], [4.726, 10.216, 11.716], [1.461, 1.271, 8.625], [9.196, 4.045, 5.384], [9.987, 4.224, 16.182], [6.928, 5.54, 9.5], [7.59, 4.024, 9.455], [6.15, 9.936, 8.197], [1.002, 10.329, 8.044], [4.948, 4.924, 16.291], [3.392, 6.002, 7.426], [3.493, 7.612, 7.703], [3.52, 4.636, 15.526], [0.441, 7.893, 5.75], [5.853, 1.203, 6.235], [0.282, 7.858, 7.392], [1.754, 5.787, 7.493], [6.083, 5.442, 6.692], [7.16, 5.244, 12.779], [5.738, 10.211, 10.499], [0.398, 6.431, 8.202], [9.341, 2.633, 6.174], [9.367, 4.452, 13.779], [3.621, 2.888, 10.276], [2.081, 8.043, 5.478], [0.166, 2.857, 7.076], [4.703, 9.292, 6.068], [2.955, 4.185, 9.664], [6.062, 10.117, 6.58], [10.09, 9.16, 5.169], [2.039, 3.431, 13.856], [6.029, 2.026, 8.696], [2.839, 6.5, 11.954], [9.2, 10.286, 5.945], [1.187, 9.473, 9.484], [1.459, 3.83, 9.152], [1.946, 9.317, 10.932], [9.614, 5.577, 7.606], [8.13, 2.958, 11.798], [3.04, 3.117, 15.071], [9.819, 2.585, 9.639], [6.267, 6.156, 8.135], [4.978, 8.948, 12.681], [4.55, 5.86, 6.225], [1.018, 9.555, 12.214], [10.116, 6.56, 5.238], [7.469, 5.895, 5.919], [5.995, 3.833, 6.696], [8.076, 2.392, 7.153], [6.424, 0.568, 9.346], [4.349, 6.217, 12.641], [9.087, 5.544, 6.03], [8.301, 2.693, 10.146], [3.85, 4.76, 8.396], [8.031, 6.653, 9.901], [2.719, 7.859, 11.064], [5.75, 5.456, 10.613], [9.414, 6.593, 10.743], [6.465, 2.39, 7.178], [6.814, -0.186, 14.104], [0.22, 6.7, 9.76], [8.576, 4.423, 12.409], [6.367, 3.958, 19.701], [6.438, 2.46, 17.92], [4.734, -0.1, 21.373], [8.226, 1.162, 22.952], [9.394, 7.596, 11.968], [1.272, 5.462, 19.262], [9.956, 3.038, 17.707], [6.472, 2.313, 23.381], [0.936, 8.597, 17.999], [6.568, 7.948, 17.847], [9.972, 3.748, 21.85], [6.6, 9.269, 16.217], [4.733, 5.15, 21.368], [9.979, -0.128, 23.326], [1.222, -0.094, 21.368], [4.728, 6.41, 22.949], [4.524, 1.506, 17.972], [3.078, 4.021, 19.751], [9.981, 7.563, 23.379], [8.229, 7.878, 21.566], [4.73, 7.877, 21.56], [10.049, 6.393, 18.763], [6.459, 6.479, 19.341], [4.726, 1.162, 22.952], [8.558, 1.188, 17.585], [4.764, 5.339, 19.258], [2.973, 6.493, 18.838], [2.675, 2.506, 18.364], [4.758, 8.877, 17.962], [1.223, 1.163, 22.951], [8.003, 3.812, 17.791], [1.223, 2.63, 21.559], [1.225, 6.413, 22.946], [1.338, 4.072, 17.91], [6.536, 1.119, 19.349], [8.189, 5.31, 19.12], [6.482, -0.128, 23.324], [4.726, 2.624, 21.557], [2.975, 5.12, 23.311], [9.978, 9.0, 21.852], [8.221, 5.156, 21.369], [2.974, 3.743, 21.847], [8.223, 2.629, 21.561], [1.217, 5.153, 21.366], [2.911, 1.127, 19.778], [8.44, 8.891, 17.884], [4.057, 8.867, 15.388], [9.95, 7.665, 16.968], [5.036, 6.375, 17.037], [2.976, 7.56, 23.377], [8.043, 6.476, 17.228], [4.587, -0.077, 19.31], [9.863, 3.969, 19.627], [6.476, 5.12, 23.325], [1.542, 6.895, 16.301], [6.476, 7.562, 23.382], [2.846, 8.095, 17.357], [6.481, 8.996, 21.855], [8.234, -0.095, 21.37], [1.352, -0.237, 19.188], [8.204, -0.14, 19.239], [6.474, 3.747, 21.852], [0.78, 1.577, 18.38], [9.973, 2.314, 23.379], [2.976, -0.129, 23.319], [8.227, 6.41, 22.953], [2.975, 2.312, 23.377], [6.19, 4.325, 15.47], [9.99, 9.692, 19.825], [1.228, 7.88, 21.555], [9.972, 5.122, 23.321], [2.979, 8.996, 21.852], [5.15, 3.71, 12.671], [8.072, 5.44, 15.246], [9.795, 6.823, 15.079], [4.797, 3.968, 17.658], [4.199, 2.108, 14.565], [5.731, 8.673, 14.446], [4.155, 0.489, 16.109], [6.616, 7.116, 14.601], [8.468, 1.586, 14.705], [6.566, 9.146, 19.666], [5.026, 1.095, 12.49], [9.546, 9.419, 15.461], [2.676, -0.303, 17.428], [6.357, 2.093, 13.915], [2.981, 9.092, 19.783], [2.515, 2.241, 16.315], [8.104, 0.154, 15.715], [3.437, 2.488, 12.239], [0.885, 5.27, 14.846], [1.665, 6.57, 13.118], [6.282, 1.471, 16.135], [0.062, 8.252, 13.482]]}, "run_times": ["melt and quench of 2 cells with the learned potential PET-MAD, 64 runs (166 atoms): 3,004 to 6,030 s each on 4 vCPUs (AMD EPYC).", "r²SCAN relaxation, 127 runs (166 atoms): 113 to 1,209 s each on 16 vCPUs (AMD EPYC, Intel Xeon).", "HSE06 single point, 4 runs (166 atoms): 428 to 587 s each on 16 vCPUs (AMD EPYC)."]}